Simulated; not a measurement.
{"material": "amorphous SiO₂/largely crystalline HfO₂ with an oxide layer of 75% La and 25% Rb", "family": "dipole layers between amorphous silica and largely crystalline hafnia", "design": {"dopant": "Rb", "codopant": "La", "share": 75}, "added_cations_1e14_per_cm2": {"La": 5.44, "Rb": 1.81}, "method": "Learned potentials made this structure. NEP89 quenched the two films, and PET-MAD relaxed them, and then, with every mass set to 25 u, melted the middle of the stack at 5000 K, held it at 3200 K for 4.5 ps, cooled it to 1400 K in 9 ps and then to 100 K, and relaxed it. r²SCAN at 500 eV (PAW, Γ point, dipole correction) then relaxed it for up to 12 steps, towards 0.12 eV/Å. Atoms tagged 0 stayed where the potentials put them, and those tagged 2 moved as one body. The undoped stacks' and crystalline oxides' values were calculated beforehand in the DFT code, with the same PAW files. A threshold shift is the vacuum step of a blank, which is the same stack with a layer of HfO₂, less this stack's.", "check_against_measurements": "This method missed its check: for six elements, differences between mean shifts were 0.32 V off, where 0.25 was allowed and predicting no change gives 0.44. That supports a large change's direction, and not its size. The other quantities are unchecked. No measured shift was compared for Rb.", "limits": "There is no silicon channel, gate metal or fixed charge, and the layer was put at the interface by hand. The potentials have no explicit long-range electrostatics. PET-MAD's energies favour large dipoles more than r²SCAN's do, so it probably exaggerates differences between layers. The slab's free faces can set its gap. The melt's height is fixed by an assumed volume for each oxide, which the added thickness mostly repeats.", "note": "This is one small glass. Its step scatters from glass to glass by 0.6 to 1.2 V, depending on the layer, so only the mean of many is a prediction. A state's shares are as the DFT code divides it among the atoms, and another division would give other shares.", "zero_of_the_shifts": "The blank only adds HfO₂ to HfO₂, which should shift nothing, yet its vacuum step lies 0.26 ± 0.05 V from that of the stack with no layer, for an unknown cause. So the zero of these shifts is unsure by about that much, and those from the blank were mostly more negative than the measured ones.", "threshold_shift_of_all_cells_V": {"mean": -1.153, "standard_error": 0.085, "cells": 126, "mean_from_the_stack_with_no_layer": -0.885}, "r2SCAN": {"vacuum_step_hafnia_less_silica_eV": -0.327, "slab_gap_eV": 4.565, "highest_filled_state_shares": {"Si": 0.0, "O": 0.96, "Hf": 0.04, "La": 0.0, "Rb": 0.0}, "lowest_empty_state_shares": {"Si": 0.07, "O": 0.59, "Hf": 0.14, "La": 0.17, "Rb": 0.03}, "threshold_shift_V": -1.213, "largest_force_left_eV_per_angstrom": 0.416, "dopants": {"La": {"effective_coordination_number": 4.9, "oxygen_bond_angstrom": 2.404, "share_of_its_oxygens_on_Si": 0.4, "share_of_its_oxygens_on_Hf": 0.68}, "Rb": {"effective_coordination_number": 5.54, "oxygen_bond_angstrom": 2.808, "share_of_its_oxygens_on_Si": 0.91, "share_of_its_oxygens_on_Hf": 0.18}}, "Si_O_Si_bridges": 42, "oxygens_on_one_Si": 12, "O_O_bonds": 0}, "structure_from_the_learned_potentials": {"cell_angstrom": [10.5, 10.5, 30.0], "elements": "Si O Si O O O O Si Si Si O Si Si O O O O O Si O O O Si Si O O Si O O Si Si O Si O O O O O Si O O Si O O O O O Si Si O O O O Si Si O O O O O O Si Si O O O O Si O Si O O O Hf Hf O Hf Hf O Hf Hf O O O O O O O O O Hf Hf Hf O O O O O O O Hf Hf Hf Hf O O O O Hf O O O Hf O O Hf O O O O O Hf O O O O O Hf O O O O Hf O Hf Hf Hf Hf O O O O O Hf La La O O O Rb O La O Rb O La O O O La La O", "tags": "111110010000110110011101010101100001001110000101001011000001110010111011222111211211211111222111121211121212111112122212112122121112111112111221111111111111111111", "positions_angstrom": [[6.552, 6.856, 9.844], [2.921, 9.687, 13.874], [2.403, 6.188, 11.941], [1.067, 9.722, 11.92], [6.047, 10.492, 12.115], [4.228, 0.771, 6.123], [3.615, 0.023, 8.477], [0.29, 5.316, 9.834], [8.544, 1.323, 6.239], [1.654, 8.799, 6.743], [7.317, 7.693, 6.22], [6.32, 3.353, 6.275], [7.967, 4.391, 10.921], [10.319, 8.818, 16.446], [10.498, 6.438, 8.664], [7.221, 3.174, 10.159], [9.377, 4.648, 10.199], [3.289, 8.769, 6.574], [4.272, 9.977, 7.092], [6.885, 8.277, 10.529], [10.259, 1.523, 12.017], [1.871, 7.529, 15.668], [1.027, 1.058, 5.954], [5.827, 2.882, 9.362], [3.034, 5.487, 8.14], [7.322, 0.299, 10.03], [7.544, 6.204, 6.863], [7.034, 5.731, 10.926], [8.376, 9.32, 8.103], [2.626, 9.374, 12.348], [4.756, 0.937, 11.689], [3.107, 3.1, 7.249], [0.102, 6.146, 7.084], [7.594, 2.522, 5.69], [7.888, 10.376, 5.823], [8.428, 9.723, 12.276], [9.104, 5.886, 6.556], [1.35, 9.315, 8.285], [0.362, 0.407, 11.05], [9.841, 10.413, 9.905], [0.898, 5.951, 11.216], [2.081, 4.222, 7.784], [1.308, 1.248, 7.56], [0.946, 4.78, 6.777], [2.177, 1.953, 5.176], [3.332, 5.452, 10.831], [8.712, 1.345, 7.883], [7.206, 9.692, 11.26], [7.343, 9.203, 6.823], [6.665, 4.953, 6.282], [4.503, 1.866, 12.982], [1.139, 9.95, 5.696], [5.014, 1.793, 10.285], [4.054, 5.546, 9.405], [8.544, 0.18, 9.007], [5.803, 9.532, 7.215], [6.145, 2.661, 7.753], [0.892, 7.412, 6.435], [7.179, 6.339, 8.441], [8.229, 4.008, 12.476], [1.244, 4.09, 9.225], [6.28, 7.7, 15.075], [2.012, 0.276, 8.671], [4.918, 3.121, 5.438], [2.706, 7.774, 12.009], [10.025, 1.533, 5.594], [1.618, 0.928, 10.089], [3.466, 7.389, 15.902], [4.973, 4.238, 9.359], [3.613, 2.255, 5.949], [4.965, 6.876, 9.494], [6.385, 9.309, 15.19], [1.995, 9.655, 22.975], [9.001, 7.984, 24.105], [0.262, 5.547, 22.497], [0.233, 8.987, 20.603], [9.019, 2.676, 21.876], [7.225, 6.045, 18.287], [9.01, 4.558, 23.003], [3.861, 5.574, 18.598], [5.528, 8.033, 20.433], [7.252, 6.739, 24.233], [1.929, 9.62, 18.852], [7.242, 1.145, 21.72], [5.499, 1.591, 23.68], [7.14, 7.03, 13.853], [7.312, 8.982, 20.79], [6.972, 7.07, 16.431], [8.845, 9.936, 19.062], [5.496, 1.953, 19.956], [3.742, 0.256, 23.512], [7.243, 0.255, 23.524], [5.498, 7.992, 24.099], [5.367, 7.063, 18.708], [3.752, 3.597, 21.501], [0.26, 1.034, 17.833], [2.135, 0.734, 16.105], [3.754, 9.178, 24.816], [9.009, 1.845, 19.912], [9.002, 1.588, 23.696], [0.107, 0.394, 19.751], [7.974, 5.239, 14.106], [3.654, 0.172, 19.782], [3.762, 5.55, 22.496], [3.611, 8.802, 20.669], [2.001, 1.592, 23.678], [7.3, 6.341, 20.42], [1.99, 7.085, 22.299], [1.662, 9.438, 16.819], [3.697, 1.031, 21.657], [4.708, 7.236, 14.789], [8.635, 4.737, 17.803], [2.0, 2.645, 21.878], [5.512, 4.564, 22.992], [3.368, 3.633, 18.438], [0.241, 0.254, 23.523], [5.492, 7.084, 22.293], [3.751, 6.737, 24.236], [2.097, 6.724, 18.523], [0.247, 9.174, 24.824], [3.876, 1.04, 17.97], [7.199, 0.489, 19.796], [7.241, 9.176, 24.824], [5.504, 9.878, 19.389], [2.011, 4.562, 22.994], [0.252, 6.733, 24.242], [7.267, 3.67, 21.466], [7.266, 5.548, 22.495], [0.274, 3.637, 21.451], [8.674, 1.062, 15.343], [3.654, 6.154, 20.553], [5.5, 9.656, 22.964], [5.255, 2.591, 17.991], [1.924, 1.658, 19.787], [2.021, 2.166, 17.686], [9.006, 7.898, 20.355], [5.523, 2.693, 21.91], [1.998, 7.987, 24.104], [6.666, 4.132, 14.933], [0.208, 6.389, 20.576], [0.259, 1.105, 21.702], [9.004, 7.08, 22.297], [8.995, 9.651, 22.978], [1.859, 7.688, 20.284], [9.088, 2.611, 17.197], [4.411, 4.427, 14.707], [3.604, 10.306, 11.421], [3.703, 5.891, 16.554], [2.63, 5.382, 13.294], [2.09, 3.004, 11.844], [3.704, 8.834, 16.633], [8.286, 1.382, 13.246], [9.595, 5.405, 15.092], [10.263, 7.935, 13.6], [8.85, 7.336, 18.432], [4.354, 0.359, 15.228], [6.98, 1.386, 17.845], [4.473, 2.643, 16.05], [0.812, 3.643, 17.121], [8.276, 9.558, 16.767], [0.144, 5.998, 17.11], [5.782, 4.538, 18.209]]}, "structure_after_r2SCAN": {"cell_angstrom": [10.5, 10.5, 30.0], "elements": "Si O Si O O O O Si Si Si O Si Si O O O O O Si O O O Si Si O O Si O O Si Si O Si O O O O O Si O O Si O O O O O Si Si O O O O Si Si O O O O O O Si Si O O O O Si O Si O O O Hf Hf O Hf Hf O Hf Hf O O O O O O O O O Hf Hf Hf O O O O O O O Hf Hf Hf Hf O O O O Hf O O O Hf O O Hf O O O O O Hf O O O O O Hf O O O O Hf O Hf Hf Hf Hf O O O O O Hf La La O O O Rb O La O Rb O La O O O La La O", "tags": "111110010000110110011101010101100001001110000101001011000001110010111011222111211211211111222111121211121212111112122212112122121112111112111221111111111111111111", "positions_angstrom": [[6.525, 6.857, 9.828], [2.659, 9.861, 13.686], [2.347, 6.18, 11.918], [0.986, 9.634, 11.703], [5.96, 10.49, 12.022], [4.228, 0.771, 6.123], [3.615, 0.023, 8.477], [0.27, 5.288, 9.811], [8.544, 1.323, 6.239], [1.654, 8.799, 6.743], [7.317, 7.693, 6.22], [6.32, 3.353, 6.275], [7.94, 4.381, 10.886], [9.503, 8.887, 16.444], [10.498, 6.438, 8.664], [7.182, 3.164, 10.149], [9.349, 4.61, 10.158], [3.289, 8.769, 6.574], [4.272, 9.977, 7.092], [6.85, 8.292, 10.464], [10.223, 1.512, 11.978], [1.094, 7.988, 15.281], [1.027, 1.058, 5.954], [5.787, 2.862, 9.352], [3.034, 5.487, 8.14], [7.305, 0.32, 9.996], [7.544, 6.204, 6.863], [7.05, 5.762, 10.94], [8.376, 9.32, 8.103], [2.521, 9.353, 12.2], [4.632, 0.86, 11.595], [3.107, 3.1, 7.249], [0.102, 6.146, 7.084], [7.594, 2.522, 5.69], [7.888, 10.376, 5.823], [8.328, 9.727, 12.241], [9.104, 5.886, 6.556], [1.35, 9.315, 8.285], [0.346, 0.436, 10.995], [9.844, 10.425, 9.856], [0.855, 5.934, 11.183], [2.081, 4.222, 7.784], [1.308, 1.248, 7.56], [0.946, 4.78, 6.777], [2.177, 1.953, 5.176], [3.299, 5.409, 10.849], [8.712, 1.345, 7.883], [7.13, 9.701, 11.208], [7.343, 9.203, 6.823], [6.665, 4.953, 6.282], [4.275, 1.737, 12.873], [1.139, 9.95, 5.696], [4.96, 1.766, 10.228], [4.026, 5.523, 9.43], [8.544, 0.18, 9.007], [5.803, 9.532, 7.215], [6.145, 2.661, 7.753], [0.892, 7.412, 6.435], [7.179, 6.339, 8.441], [8.129, 4.012, 12.448], [1.231, 4.074, 9.209], [5.473, 7.828, 14.868], [2.012, 0.276, 8.671], [4.918, 3.121, 5.438], [2.666, 7.754, 11.944], [10.025, 1.533, 5.594], [1.614, 0.987, 10.066], [2.634, 7.764, 15.656], [4.964, 4.234, 9.354], [3.613, 2.255, 5.949], [4.94, 6.849, 9.506], [5.746, 9.398, 15.063], [0.827, 9.964, 22.771], [7.833, 8.293, 23.901], [-0.906, 5.856, 22.293], [-0.873, 9.312, 20.404], [7.849, 2.985, 21.677], [6.142, 6.293, 18.159], [7.843, 4.866, 22.798], [2.747, 5.888, 18.381], [4.373, 8.341, 20.243], [6.084, 7.048, 24.029], [0.885, 9.928, 18.674], [6.084, 1.455, 21.527], [4.331, 1.9, 23.475], [6.191, 7.022, 13.645], [6.149, 9.278, 20.626], [5.875, 6.969, 16.192], [7.727, 10.201, 18.958], [4.365, 2.244, 19.792], [2.574, 0.565, 23.308], [6.075, 0.564, 23.32], [4.331, 8.301, 23.894], [4.278, 7.321, 18.543], [2.586, 3.912, 21.287], [-0.915, 1.287, 17.627], [1.112, 0.984, 15.885], [2.586, 9.487, 24.611], [7.848, 2.129, 19.724], [7.834, 1.896, 23.491], [-1.031, 0.724, 19.564], [7.41, 5.437, 13.824], [2.508, 0.478, 19.601], [2.594, 5.859, 22.291], [2.472, 9.114, 20.528], [0.833, 1.9, 23.473], [6.178, 6.619, 20.255], [0.822, 7.394, 22.094], [0.814, 9.675, 16.624], [2.524, 1.352, 21.46], [3.878, 7.565, 14.591], [7.625, 5.047, 17.775], [0.829, 2.959, 21.677], [4.344, 4.873, 22.788], [2.244, 3.942, 18.084], [-0.927, 0.562, 23.318], [4.324, 7.393, 22.089], [2.583, 7.046, 24.032], [1.027, 7.07, 18.296], [-0.921, 9.482, 24.62], [2.744, 1.363, 17.778], [6.058, 0.76, 19.613], [6.073, 9.486, 24.62], [4.342, 10.176, 19.218], [0.843, 4.87, 22.79], [-0.916, 7.042, 24.038], [6.096, 3.979, 21.262], [6.099, 5.857, 22.291], [-0.896, 3.96, 21.239], [7.923, 1.238, 15.191], [2.5, 6.455, 20.341], [4.332, 9.966, 22.759], [4.128, 2.851, 17.855], [0.768, 1.994, 19.573], [0.836, 2.416, 17.45], [7.874, 8.238, 20.167], [4.356, 3.002, 21.732], [0.83, 8.296, 23.9], [6.422, 4.242, 14.888], [-0.94, 6.722, 20.333], [-0.895, 1.435, 21.507], [7.836, 7.39, 22.093], [7.827, 9.96, 22.774], [0.74, 8.014, 20.084], [7.887, 2.947, 16.978], [4.095, 4.898, 14.985], [3.566, 10.17, 11.247], [2.744, 6.298, 16.382], [2.472, 5.417, 13.303], [1.95, 3.012, 12.104], [2.874, 9.133, 16.528], [8.123, 1.457, 13.074], [8.851, 5.972, 14.87], [10.023, 7.808, 13.145], [7.652, 7.69, 18.231], [3.768, 0.594, 15.176], [5.848, 1.602, 17.656], [3.86, 2.86, 15.807], [-0.354, 3.88, 16.871], [7.548, 9.85, 16.616], [-0.944, 6.308, 17.065], [4.689, 4.806, 17.879]]}, "run_times": ["melt and quench of 2 cells with the learned potential PET-MAD, 64 runs (162 atoms): 1,971 to 5,144 s each on 4 vCPUs (AMD EPYC, Intel Xeon).", "r²SCAN relaxation, 126 runs (162 atoms): 99 to 1,410 s each on 16 vCPUs (AMD EPYC, Intel Xeon).", "HSE06 single point, 4 runs (162 atoms): 381 to 1,614 s each on 16 vCPUs (AMD EPYC, Intel Xeon)."]}